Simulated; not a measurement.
{"formula": "TlInRe2O8", "space_group": "P-3m1", "property": "Bader charges", "method": {"name": "r²SCAN, with Bader's analysis of the density", "program": "our DFT code", "known_error": "In our tests on over 100 crystals, our DFT code's and VASP's mean charges of an element differed by 0.01 e in the median, and by about 0.3 e at most, in perchlorates, where our DFT code's match a calculation with all the electrons."}, "notes": ["A Bader charge is not an oxidation state: in a salt it's usually smaller, and in an alloy it also counts how the atoms share the space.", "Our own script averages the atoms' charges, and gives any maximum of the density on a bond between two like atoms of a non-metal or metalloid to those atoms.", "The values leave out spin–orbit coupling.", "The remaining notes are on the crystal's structure and ground state.", "The gap in r²SCAN is typically 20 to 30% too narrow, by our tests.", "With spin–orbit coupling a gap in r²SCAN is usually too narrow, so it needn't be nearer the real one than the gap without."], "values": {"mean_charges_e": {"Tl": 0.9, "In": 0.98, "Re": 2.9, "O": -0.96}, "mean_basin_volumes_Å3": {"Tl": 28.8, "In": 30.1, "Re": 12.2, "O": 19.0}}, "structure": {"cell": {"a": 6.111, "c": 8.38}, "sites": [["Tl", "1a", 0, 0, 0], ["In", "1b", 0, 0, 0.5], ["Re", "2d", "1/3", "2/3", 0.1935], ["O", "2d", "1/3", "2/3", 0.9878], ["O", "6i", 0.1784, 0.8216, 0.2611]], "relaxed_in": "r²SCAN", "starting_structure": "a calculated one from the Alexandria database"}, "ground_state": {"method": "r²SCAN", "program": "our DFT code", "energy_above_hull_meV_per_atom": 143, "magnetic_order": "none"}, "notes_on_the_results": {"notes": ["The basins leave out 13% of the cell, where the density is under 0.001 electrons per bohr³."]}, "run_times": {"this_property": ["Our DFT code, r²SCAN single point with Bader charges (12 atoms, 144 k-points): 15 s on 4 vCPUs (Intel Xeon)."]}}